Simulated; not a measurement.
{"step": "Ru(CH3NC(CH3)NCH2)* → Ru* + CH3NC(CH3)NCH2*", "face": "RuAl(100)", "about": "Part of a network of reactions for the thermal atomic layer deposition of RuAl on itself. The slab was cut from the crystal at rev-vdW-DF2's lattice (a = 2.993 Å), and is 8.8 Å thick, with its lowest 57% of atoms held and Al outermost. In rev-vdW-DF2 it had the lowest surface energy of 8 endings of 5 low-index faces that aren't polar, each in its smallest cell, at chemical potentials midway between those of the film's equilibria with its two neighbouring solids. In rev-vdW-DF2's tests of this slab with Cl, CO and an adatom, a finer k-mesh than the energies' moved an energy of adsorption by up to 0.02 eV (0.9%), a wider cell (where the site was the same) by 0.02 eV (0.9%), and more held layers by 0.02 eV (1.2%), where the percentages are of those energies' mean size.", "method": "Plane-wave PAW DFT in our DFT code. rev-vdW-DF2 made the structures and vibrations, from starts that learned potentials proposed, and r²SCAN+rVV10, optB88-vdW and RPBE are single points on those structures. optB88-vdW is close kin to rev-vdW-DF2, so their agreement shows little, and RPBE has no dispersion, so it binds large fragments too weakly. A star marks what is adsorbed. Each fragment is alone in its cell on a clean face, where a film that grows is crowded and rough. Energies are electronic, with no zero-point energy unless they say so. The slab is Al48Ru36, with its lowest 48 atoms held, in a cell of 1.07 nm² by 27.5 Å, with a dipole correction. Its k-mesh is 2×2 shifted for structures and 3×3 for energies, which are extrapolated from a Gaussian smearing of 0.2 eV. Each energy had a search for lower electronic states. rev-vdW-DF2's also tested for a magnet, and the other methods have spin only where it found one. Wavenumbers are with the slab held still, so by the reduced mass the stretch of a bond to one of its atoms is too low, by up to about half where that atom is much the lighter. Reactants and products are each at their lowest found, and apart, from runs that aren't among those timed here. Atoms count as bonded within 1.22 times the sum of their covalent radii plus 0.1 Å, and hollows of different stacking aren't told apart.", "search": "The learned potential PET-MAD began 32 scans, and refined the lowest, which it also tried at 24 other places. Another learned potential climbed from 32 copies of the lowest tops. DFT tried 1 of the lowest paths, and a lower one may exist. Moves between sites and conformers are taken to be faster than the step. One calculator jumped between all these structures, which is the likely cause of any warning on its trajectory's energy.", "known_errors": ["Against 15 barriers of small molecules on Ru, Rh, Ir and NiAl, derived from measurements (three are those of functionals that match molecular beams, one of them RPBE), the mean absolute error was 0.41 eV (46% of the mean size) in rev-vdW-DF2, 0.50 (55%) in r²SCAN+rVV10, 0.35 (39%) in optB88-vdW and 0.16 (18%) in RPBE. On average rev-vdW-DF2 put the 7 from the gas 0.56 eV (77%) too low, the 5 splittings on the surface 0.29 eV (31%) too low and the 3 recombinations 0.28 eV (22%) too high. In rev-vdW-DF2, 29 differences between them of over 0.2 eV (0.87 on average) were 58% off, and 86% had the right sign. So rev-vdW-DF2 missed our pass mark (0.2 eV and 25%, with differences under 50% off and 85% right in sign). RPBE met it. Trends between faces are barely tested. No measured case had a halogen, a precursor or a large ligand, or was on Mo or a silicide.", "In all 26 whole reactions that were checked against tabulated enthalpies (of metal halides, carbonyls and RuO₄), all four methods put the way from the gaseous precursor to the film too far uphill, by a mean 1.6 to 1.9 eV a molecule (47% to 57% of the mean size). Their spread doesn't show this error, and how it's shared among the steps is unknown.", "A random 162 steps were searched again on PET-MAD alone, about three times as hard and from another seed. In rev-vdW-DF2 its top was over 0.1 eV lower (about 14% of a typical barrier) in 24, and that much higher in 11. Only 10 of the lower ones were converged saddles that lead to the products, and those were at most 0.5 eV lower.", "As a test of the program alone, VASP made r²SCAN+rVV10 single points on the same structures for 1099 steps of smaller fragments without spin. Its barriers differed from our DFT code's by a mean 0.004 eV (0.6% of their mean size), and by at most 0.03."], "outcome": "The top is a saddle that was converged on DFT's forces, with a negative curvature along its mode. DFT relaxations from its two sides gave the structures before and after it. Those could stop at 0.05 eV/Å, so either may be a shelf and no true minimum.", "top_above_the_reactants_eV": {"rev-vdW-DF2": 1.37, "r²SCAN+rVV10": 1.6, "optB88-vdW": 1.34, "RPBE": 1.35, "range": "0.26 eV, 18% of their mean size (0.26 eV without RPBE)"}, "reaction_energy_eV": {"rev-vdW-DF2": 0.08, "r²SCAN+rVV10": 0.3, "optB88-vdW": 0.0, "RPBE": -0.06, "range": "0.36 eV, 327% of their mean size (0.30 eV without RPBE)", "signs": "differ, but only by RPBE's"}, "rates": {"about": "By transition-state theory, at kT/h over the highest in free energy of the top and the two sides, with no tunnelling, diffusion or count of equivalent paths. Where two fragments meet, a constant is per site, and is to be multiplied by both coverages. The adsorbate's atoms vibrate harmonically on a rigid slab, with imaginary modes and those under 50 cm⁻¹ raised to that, which understates the entropy of what is loosely bound.", "°C": [200, 300, 400], "forward": {"rev-vdW-DF2_zero_point_change_to_the_top_eV": -0.04, "rev-vdW-DF2_prefactor_over_the_top_at_300_°C_per_s": "1.3e+13", "log10_rate_constant_per_s": {"rev-vdW-DF2": [-1.2, 1.4, 3.2], "r²SCAN+rVV10": [-3.6, -0.6, 1.5], "optB88-vdW": [-0.8, 1.7, 3.5], "RPBE": [-0.9, 1.6, 3.4], "range": [2.8, 2.3, 2.0], "range_without_RPBE": [2.8, 2.3, 2.0]}}, "backward": {"rev-vdW-DF2_zero_point_change_to_the_top_eV": -0.05, "rev-vdW-DF2_prefactor_over_the_top_at_300_°C_per_s": "1.6e+13", "log10_rate_constant_per_s": {"rev-vdW-DF2": [-0.1, 2.3, 4.0], "r²SCAN+rVV10": [-0.2, 2.2, 3.9], "optB88-vdW": [-0.6, 1.8, 3.6], "RPBE": [-1.3, 1.2, 3.1], "range": [1.2, 1.1, 0.9], "range_without_RPBE": [0.5, 0.5, 0.4]}}}, "in_rev-vdW-DF2": {"apart": {"Ru(CH3NC(CH3)NCH2)*": "Ru to 4 Al and 1 Ru; N to 1 Al (×2)", "Ru*": "Ru to 4 Al and 1 Ru", "CH3NC(CH3)NCH2*": "C to 1 Al; N to 1 Al (×2)"}, "along_the_path": {"before": {"eV_against_the_top_on_the_structures_mesh": -1.37, "parting_Ru1–C2_Å": 2.07, "bonded": "Ru to 4 Al and 1 Ru; N to 1 Al (×2)"}, "top": {"eV_against_the_top_on_the_structures_mesh": 0.0, "parting_Ru1–C2_Å": 3.07, "bonded": "Ru to 4 Al and 1 Ru; N to 1 Al (×2)"}, "after": {"eV_against_the_top_on_the_structures_mesh": -0.89, "parting_Ru1–C2_Å": 4.09, "bonded": "Ru to 4 Al and 1 Ru; C to 1 Al; N to 1 Al (×2)"}}, "at_the_top": {"bonds_to_the_slab_Å": {"Ru1–Al(s)": [2.45, 2.46, 2.49, 2.53], "Ru1–Ru(s)": [2.95], "N5–Al(s)": [2.01], "N11–Al(s)": [1.96]}, "own_bonds_Å": {"C2–N5": 1.37, "N5–C6": 1.35, "C6–C7": 1.5, "C6–N11": 1.35, "N11–C12": 1.46}, "bader_charge_e": -2.92, "bader_charges_e": {"Ru1": -1.78, "C2": 0.21, "N5": -1.39, "C6": 0.95, "C7": 0.01, "N11": -1.34, "C12": 0.32}, "work_function_eV": {"clean": 3.36, "with_it": 3.16}, "d_band_centre_of_the_bonded_atoms_when_clean_eV": -1.24, "largest_move_of_a_slab_atom_Å": 0.2, "wavenumbers_cm-1": "212i 37 77 102 120 135 172 180 185 225 230 248 294 366 406 437 514 537 597 621 807 965 995 1055 1079 1103 1142 1200 1347 1352 1364 1410 1424 1430 1441 1452 1465 2895 2908 2949 2976 2997 3039 3062 3151", "structure_Å": "Ru1 0.00 0.00 1.55; C2 -0.70 -2.80 2.57; H3 -1.51 -2.29 2.05; H4 -0.88 -3.20 3.57; N5 0.57 -2.68 2.06; C6 1.65 -3.07 2.77; C7 1.52 -3.20 4.27; H8 2.49 -3.11 4.78; H9 1.10 -4.19 4.54; H10 0.84 -2.43 4.66; N11 2.78 -3.43 2.13; C12 3.97 -3.67 2.93; H13 3.88 -4.58 3.56; H14 4.83 -3.82 2.26; H15 4.22 -2.82 3.59; Ru(s) 0.04 -0.01 -1.41; Al(s) -0.37 1.99 0.18; Al(s) 2.01 0.35 0.12; Al(s) -1.94 -0.40 0.10; Al(s) 0.50 -2.05 0.15; Al(s) 2.90 -3.71 0.19"}}, "run_times": ["a search for a fragment's poses with the learned potential PET-MAD (99 atoms): 1,375 s on 16 vCPUs (Intel Xeon).", "a search for a step's saddles with the learned potential PET-MAD (99 atoms): 895 s on 16 vCPUs (AMD EPYC).", "rev-vdW-DF2 search for a saddle and its ends in our DFT code, with the learned potential PET-MAD choosing the steps (99 atoms): 835 s on 16 vCPUs (Intel Xeon).", "rev-vdW-DF2 relaxation of a slab in our DFT code (84 atoms): 28 s on 16 vCPUs (AMD EPYC).", "rev-vdW-DF2 single point on a slab in our DFT code, with a search for lower electronic states, 3 runs (84 to 99 atoms): 16 to 509 s each on 16 vCPUs (AMD EPYC, Intel Xeon).", "r²SCAN+rVV10 single point on a slab in our DFT code, with a search for lower electronic states, 2 runs (84 to 99 atoms): 105 to 141 s each on 16 vCPUs (AMD EPYC).", "optB88-vdW single point on a slab in our DFT code, with a search for lower electronic states, 2 runs (84 to 99 atoms): 30 to 71 s each on 16 vCPUs (AMD EPYC, Intel Xeon).", "RPBE single point on a slab in our DFT code, with a search for lower electronic states, 2 runs (84 to 99 atoms): 25 to 105 s each on 16 vCPUs (AMD EPYC, Intel Xeon).", "searches for saddles and their ends with a learned potential, and not DFT (99 atoms): 34 s on one shared H100.", "rev-vdW-DF2 force constants of an adsorbate by finite differences in our DFT code, 3 runs (99 atoms): 388 to 1,191 s each on 16 vCPUs (AMD EPYC, Intel Xeon)."]}